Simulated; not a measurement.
{"formula": "Rb2LiLa(BO3)2", "space_group": "P2_1/c", "property": "lattice thermal conductivity", "of": {"temperature_K": 300}, "method": {"name": "the phonons' Boltzmann equation with three-phonon, four-phonon and isotope scattering, and wave-like tunnelling between branches, on forces from r²SCAN", "program": "The DFT code, and phono3py 4.13, with our own scripts for the force constants, the four-phonon rates and the isotopes' scattering", "known_error": "In our test of r²SCAN near 300 K on 44 crystals that are bonded in three dimensions, it lay typically 13% above single crystals' measured values and 50% above polycrystals', and one in ten was off by a factor of 2. Our first tests had four-phonon rates from the quartic constants alone. With this record's method, on r²SCAN's or r²SCAN+rVV10's forces from the DFT code, 68 crystals' conductivities near 300 K lay a median of 12% above their measured values, and missed them by a factor of 1.3 on average. Most of those have no molecular ion."}, "notes": ["The conductivity is a mean over directions, for the perfect lattice as it is at 0 K, whether or not that survives to this temperature.", "The force constants were fitted to the forces in 70 randomly displaced supercells, with Born charges found by perturbation theory with r²SCAN.", "The strongest bonds set the cubic forces' share, which says little of a loosely held atom.", "The carriers' medians are weighted by the heat that each mode carries, and that of the free path needn't be the product of the other two. These medians follow whichever modes still carry the heat, so more scattering can raise them.", "Branches are counted from the lowest at each wavevector.", "The phonons' mesh has 75 wavevectors, and a listed mode's share of the heat is that of all its equivalent wavevectors together. The modes nearest Γ also stand for the longer waves that the mesh misses, so their shares, and those of the lowest frequencies, depend on the mesh.", "Tunnelling between branches is in the conductivity, and is left out of the shares of the heat and of the medians.", "An element's sites are numbered in the order in which the structure lists them.", "Wavevectors q are in the reciprocal axes of the conventional cell.", "The remaining notes are on the crystal's structure and ground state.", "The gap in r²SCAN is typically 20 to 30% too narrow, by our tests."], "structure": {"cell": {"a": 7.233, "b": 9.775, "c": 10.201, "beta": 90.81}, "sites": [["Rb", "4e", 0.18, 0.0774, 0.0808], ["Rb", "4e", 0.2548, 0.0895, 0.4569], ["Li", "4e", 0.0583, 0.1544, 0.756], ["La", "4e", 0.3562, 0.7336, 0.2601], ["B", "4e", 0.1765, 0.7279, 0.0048], ["B", "4e", 0.3458, 0.0659, 0.7695], ["O", "4e", 0.087, 0.6817, 0.8939], ["O", "4e", 0.0873, 0.7172, 0.61], ["O", "4e", 0.1956, 0.5152, 0.2981], ["O", "4e", 0.3177, 0.2044, 0.7473], ["O", "4e", 0.3693, 0.7196, 0.0097], ["O", "4e", 0.4805, 0.5093, 0.7423]], "relaxed_in": "r²SCAN", "starting_structure": "a measured one from the Crystallography Open Database"}, "values": {"conductivity_W_per_m_K": 1.0, "conductivity_by_axis_W_per_m_K": {"a": 0.92, "b": 1.0, "c": 1.1}, "isotopically_pure_conductivity_W_per_m_K": 1.0, "conductivity_in_100_nm_grains_W_per_m_K": 0.9, "conductivity_by_axis_within_one_100_nm_grain_W_per_m_K": {"a": 0.82, "b": 0.88, "c": 1.0}, "frequency_below_which_heat_is_carried_in_100_nm_grains_cm-1": {"50%": 39, "90%": 266}, "percent_of_heat_by_the_lowest_three_branches_in_100_nm_grains": 56, "lattice_thermal_diffusivity_mm2_per_s": 0.53, "isochoric_heat_capacity_MJ_per_m3_K": 1.94, "heat_carriers": {"median_free_path_nm": 13, "median_speed_km_per_s": 2.0, "median_lifetime_ps": 7.1, "percent_of_heat_capacity_that_carries_half_the_heat": 0.52}, "frequency_below_which_heat_is_carried_cm-1": {"50%": 34, "90%": 248}, "percent_of_heat_by_frequency_cm-1": {"0 to 50": 64, "50 to 100": 15, "100 to 150": 5, "150 to 200": 3, "200 to 250": 3, "250 to 300": 4, "300 to 350": 3, "over 350": 3}, "percent_of_heat_by_branch": {"1": 27, "2": 28, "3": 8, "4": 1, "5": 1, "6": 1, "7 to 144": 33}, "modes_that_carry_the_most_heat": [{"branch": 3, "at": "q = (0, 1/5, 0)", "equivalent_wavevectors": 2, "frequency_cm-1": 33, "speed_km_per_s": 4.6, "lifetime_ps": 10, "percent_of_heat": 6.0}, {"branch": 2, "at": "q = (0, 0, 1/3)", "equivalent_wavevectors": 2, "frequency_cm-1": 27, "speed_km_per_s": 2.4, "lifetime_ps": 18, "percent_of_heat": 5.4}, {"branch": 2, "at": "q = (0, 1/5, 1/3)", "equivalent_wavevectors": 4, "frequency_cm-1": 34, "speed_km_per_s": 2.5, "lifetime_ps": 9.2, "percent_of_heat": 4.8}, {"branch": 2, "at": "q = (1/5, 0, 0)", "equivalent_wavevectors": 2, "frequency_cm-1": 23, "speed_km_per_s": 2.3, "lifetime_ps": 21, "percent_of_heat": 4.7}, {"branch": 1, "at": "q = (0, 1/5, 0)", "equivalent_wavevectors": 2, "frequency_cm-1": 14, "speed_km_per_s": 2.0, "lifetime_ps": 43, "percent_of_heat": 4.5}, {"branch": 2, "at": "q = (1/5, 1/5, 0)", "equivalent_wavevectors": 4, "frequency_cm-1": 29, "speed_km_per_s": 2.4, "lifetime_ps": 9.4, "percent_of_heat": 3.7}, {"branch": 1, "at": "q = (0, 0, 1/3)", "equivalent_wavevectors": 2, "frequency_cm-1": 22, "speed_km_per_s": 2.0, "lifetime_ps": 18, "percent_of_heat": 3.7}, {"branch": 1, "at": "q = (1/5, 1/5, 0)", "equivalent_wavevectors": 4, "frequency_cm-1": 26, "speed_km_per_s": 2.1, "lifetime_ps": 12, "percent_of_heat": 3.6}], "heat_capacity_weighted_anharmonic_linewidth_percent_of_frequency": 3.4, "cubic_forces_at_classical_thermal_displacements_percent_of_harmonic": 16, "four_phonon_percent_of_heat_carrying_phonons_scattering": 8, "tunnelling_percent_of_conductivity": 32}, "ground_state": {"method": "r²SCAN", "program": "dft", "energy_above_hull_meV_per_atom": 0, "magnetic_order": "none"}, "notes_on_the_results": {"notes": ["The isotopes' scattering is by Tamura's formula, with each atom's density of modes from our own sum over 6,944 wavevectors, in place of phono3py's widths.", "The four-phonon rates are our own sum of the golden rule. Beside the quartic constants, their amplitude has the cubic ones in second order, which cancel much of the quartic term where stiff bonds swing.", "Resonances, which the three-phonon rates already count, are subtracted from the four-phonon ones, and a rate that then falls below zero is set to zero.", "The conductivity may not be converged, since the mesh of phonons has only 75 wavevectors.", "The values along a and b are rough, since in the relaxation-time approximation they change by up to 25% between a coarser mesh of phonons and this one.", "The conductivity would be 6% higher without four-phonon scattering, and unchanged in the relaxation-time approximation.", "Our own correction for the longest sound waves, which phono3py's mesh samples poorly, gives 13% of the conductivity.", "The grains' walls are taken to scatter every phonon. The conductivity in grains includes 0.33 W/(m K) of tunnelling, which was calculated again with the walls' scattering added to the modes' widths. The values by axis within one grain include tunnelling.", "Tunnelling isn't calculated again for the mean values without four-phonon scattering and with one isotope of each element, but is held at 0.33 W/(m K).", "By the fitted force constants, the lowest optical mode at Γ is 41 cm⁻¹, with 80% of its kinetic energy on Rb (60% on Rb1 and 20% on Rb2) and 13% on O; and the lowest mode of the waves that double the cell, at q = (0, 0, 1/2), is 33 cm⁻¹, moving the atoms mostly along b, with 41% of its kinetic energy on Rb (22% on Rb1 and 19% on Rb2), 32% on La and 21% on O. Under 40 cm⁻¹ the fit can be off by tens of cm⁻¹, and can hide a weak instability. A mode can be low because its atoms are heavy, so these shares needn't show which atom is held most loosely.", "A separate calculation of its harmonic spectrum, by frozen waves, found no imaginary mode at its own wavevectors."]}, "run_times": {"this_property": ["Drawing of randomly displaced supercells: 6 s on 4 vCPUs (AMD EPYC).", "r²SCAN single point, 74 runs: from 15 s (144 atoms, 2 k-points) to 2.6 min (240 atoms, 4 k-points) on 16 vCPUs, summing to 54 min.", "r²SCAN DFPT permittivity and Born charges with their ground state (48 atoms, 16 k-points, further k-points of its own for the field's response): 41 s on 16 vCPUs (AMD EPYC).", "phono3py and our own script, phonon Boltzmann transport with three-phonon scattering and randomly sampled four-phonon processes, after a fit of force constants to given forces (48 atoms, 75 three-phonon q-points): 30 min on 16 vCPUs (AMD EPYC).", "Together these used 23 vCPU-hours."]}}